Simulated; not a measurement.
{"subject": "A step of wet etching: the Si–O bond of Si(OH)F₂–OSiH₃, attacked in water by HF₂⁻, with 6 further water molecules", "context": "The cluster is a free molecule that stands for one site of SiO₂, with no lattice to hold it. The etchant is met in buffered and dilute HF. Clusters and etchants are crossed systematically, so this needn't be a workable etch, and one step's rate isn't a film's etch rate.", "cluster_smiles": "O[Si:1](F)(F)[O:2][SiH3]", "etchant_smiles": "[F-:3].F", "numbered_atoms": "1 is the centre, 2 leaves it, and 3 or an atom like it attacks. Protons on N, O, S and halogens are free to move, so the names are of the starting forms.", "total_charge": -1, "method": {"search": "A learned potential (OrbMol-v2), with a correction for the solvent that we fitted to DFT, searched at random for the complexes, intermediates and saddles, with protons passing directly or by way of the other molecules. It kept only paths on which the named etchant breaks the named bond, though a water may bind the centre too, and which leave the cluster's other bonds whole. So an attack by another of the molecules, on another bond or on a capping group may be faster. Most of that search ran on a quicker network that we taught to copy the potential, which then refined the lowest. All structures are closed shells, so no path by way of radicals, or of the solid's own electrons and holes, was searched.", "structures_and_vibrations": "B3LYP-D4 in PySCF, in a C-PCM continuum of water with SMD's radii (but at least 2 Å for metals), then converged the lowest candidates, followed each saddle downhill to both its ends by relaxations in short steps, and gave the vibrations, by differences of its forces. Its basis is def2-SVP on H to F, and def2-TZVP on heavier atoms without the main groups' f functions, with diffuse functions on N, chalcogens and halogens. Every structure, vibration and energy here is from DFT or beyond. ", "energies": "Final energies are single points by PySCF, in the def2-TZVPD basis with density fitting, in SMD's continuum of water at 25 °C, with SMD18's radii for Br and I and at least 2 Å for each metal. Elements past Kr have def2's scalar-relativistic core potentials, and there is no other relativity, no spin–orbit coupling and no counterpoise correction. The second continuum is C-PCM, with 1.2 times the van der Waals radii (1.32 Å for H, and at least 2.4 Å for metals) and no surface tensions. The values in a vacuum are on the same structures. There most ions with two or more negative charges don't bind their last electrons, which only the basis holds in. CCSD(T) is a composite estimate of its basis limit in a vacuum, with ωB97M-V's solvation energy added: Hartree–Fock in quadruple zeta, MP2's correlation extrapolated from triple and quadruple zeta (both by PySCF), and Psi4's DLPNO-CCSD(T) less its local MP2 in triple zeta, with its normal cut-offs, but for a tight one on pairs and looser ones on triples. The bases are jun-cc-pV(n+d)Z for H, B to F and Al to Cl, cc-pwCVnZ for the d block, and aug-cc-pwCVnZ less its highest diffuse shell for the heavier p block, with core potentials from Cu on. The d block's outer cores and the heavier p block's d shells are correlated, and other cores are frozen. On 14 small reactions of ours, the local approximation was 0.014 eV (0.6% of their mean size) from canonical CCSD(T) on average, and at most 0.04 eV (3%), and bound every complex a little too weakly.", "charges_and_bond_orders": "Charges, Wiberg's bond orders (both in intrinsic atomic orbitals) and frontier levels are ωB97M-V's in SMD. Atoms are numbered by their lines in that point's own structure, and angles are in degrees.", "free_energies": "A free energy adds to each method's energy the zero-point and thermal terms of a rigid rotor and harmonic oscillator, with Grimme's free-rotor entropy for soft modes, at 1 mol/L. Each state is the lowest arrangement that was found for it, with no symmetry number or entropy of conformers, so values are for one bond. Changes of conformer and of hydrogen bonds, the moves of protons away from an intermediate's centre or within the reactants' and products' complexes, and a metal's uptake of water are all taken to be fast.", "barriers_and_rates": "The barrier is the largest rise in free energy along the path, from the separate reactants, their complex, or any intermediate that is reached before that rise's top. B3LYP-D4, with estimated thermal terms, judges which minima off the path are so reached. But where such a minimum seemed deep enough to raise the barrier, and its way in lay within about 30 kJ/mol of that top, ωB97M-V at 25 °C settles it for all methods. Every method's barrier is along the path that is lowest by ωB97M-V, which needn't be its own lowest. Rates are Eyring's, with no tunnelling or recrossing. The continuum is that of pure water at 25 °C at every temperature, which is a rough stand-in for a hot or concentrated bath, and its own entropy is counted in the energy. Bringing molecules together costs a gas's entropy here, so a barrier from the separate reactants probably grows too fast with temperature, by roughly 15 kJ/mol in 100 K, and these rates give no reliable activation energy."}, "known_errors": "These calculations missed their check against measurements, in every method. On 31 measured rates of molecules in water, ωB97M-V's barriers are 13 kJ/mol (17%) off on average, which is over a hundredfold in rate. It orders 49 of 53 clearly different pairs of molecules' rates rightly, but its differences are about as far off as the measured ones are large. Against 19 etch rates of Si, Ge and their compounds, each taken as one site's barrier, it's 27 kJ/mol (30%) off, and orders only 16 of 21 clear pairs rightly, so it doesn't predict selectivities. Its 22 activation energies are 30 kJ/mol (51%) too low on average. No molecule tested an oxidation, fluoride's attack on Si, or any bond of Si or Ge but Si–O, and nothing tested HfO₂, ZrO₂, a low-k film or any III–V compound but AlN. For Si–O bonds, ωB97M-V's barriers are 13 kJ/mol (19%) too high on average for four methylsiloxanes with H₃O⁺ and OH⁻, but 30 (30%) too low against six etch rates of silica. In our own tests, three new searches in place of the one, with an earlier and less thorough way of following them up, moved 102 barriers by 4 kJ/mol (6%) on average, 13 of them by over 10, and by at most 26. Converging and vibrating the structures again in a triple-zeta basis on every atom moved 21 smaller cases' barriers by 1.2 kJ/mol (1.4%) on average, and by at most 4. The forces leave out the grid's response. Adding it, on a finer grid, moved 34 structures' free energies by 0.3 kJ/mol on average (0.4% of a typical barrier), and by at most 3.", "separate_reactants": {"about": "The zero of every level is the cluster alone at 1 mol/L, and the etchant together with its waters at 1 mol/L, each in the continuum.", "cluster": {"centre": "Si2", "centre's_charge": 2.09, "centre's_neighbours": [{"atoms": "Si2–O5", "group": "O(Si), which leaves", "length_ang": 1.585, "bond_order": 0.78, "charge": -1.02, "hydrogen_bonds_accepted": 0}, {"atoms": "Si2–O1", "group": "OH", "length_ang": 1.609, "bond_order": 0.79, "charge": -0.91, "hydrogen_bonds_accepted": 0, "angle_from_the_leaving_atom": 111}, {"atoms": "Si2–F3", "group": "F", "length_ang": 1.598, "bond_order": 0.64, "charge": -0.58, "hydrogen_bonds_accepted": 0, "angle_from_the_leaving_atom": 110}, {"atoms": "Si2–F4", "group": "F", "length_ang": 1.598, "bond_order": 0.64, "charge": -0.58, "hydrogen_bonds_accepted": 0, "angle_from_the_leaving_atom": 110}], "highest_filled_eV": -11.554, "lowest_empty_eV": 0.622, "imaginary_modes_counted_as_real_per_cm": ["61i"]}, "etchant_with_its_waters": {"molecules": "HF₂⁻ + 6 H₂O", "highest_filled_eV": -11.17}}, "mechanism": "associative: the centre takes a new group, and the bond breaks afterwards", "lowest_path_found": [{"point": "the reactants' complex", "molecules": "Si₂H₄O₂F₂ + HF₂⁻ + 6 H₂O", "free_energy_at_25_C_kJ_per_mol": {"ωB97M-V": 12.5, "PBE0-D3(BJ)": 12.1, "r²SCAN-D4": 7.7, "LC-ωPBE-D3(BJ)": 13.8, "ωB97M-V in C-PCM": 18.5}, "energy_without_thermal_terms_by_ωB97M-V_kJ_per_mol": -37.9, "centre": "Si2", "centre's_charge": 2.06, "centre's_neighbours": [{"atoms": "Si2–O5", "group": "O(Si), which leaves", "length_ang": 1.595, "bond_order": 0.77, "charge": -1.02, "hydrogen_bonds_accepted": 0}, {"atoms": "Si2–O1", "group": "OH", "length_ang": 1.598, "bond_order": 0.82, "charge": -0.93, "hydrogen_bonds_accepted": 1, "angle_from_the_leaving_atom": 115}, {"atoms": "Si2–F3", "group": "F", "length_ang": 1.6, "bond_order": 0.64, "charge": -0.58, "hydrogen_bonds_accepted": 0, "angle_from_the_leaving_atom": 111}, {"atoms": "Si2–F4", "group": "F", "length_ang": 1.607, "bond_order": 0.63, "charge": -0.59, "hydrogen_bonds_accepted": 0, "angle_from_the_leaving_atom": 106}]}, {"point": "saddle 1", "what": "Between the two ends of its descents, Si2–F8 forms.", "unstable_mode_per_cm": "136i", "that_mode_mostly_changes": ["Si2–F8"], "free_energy_at_25_C_kJ_per_mol": {"ωB97M-V": 24.1, "PBE0-D3(BJ)": 30.1, "r²SCAN-D4": 24.0, "LC-ωPBE-D3(BJ)": 26.3, "ωB97M-V in C-PCM": 25.1}, "energy_without_thermal_terms_by_ωB97M-V_kJ_per_mol": -27.6, "centre": "Si2", "centre's_charge": 2.01, "centre's_neighbours": [{"atoms": "Si2–O5", "group": "O(Si), which leaves", "length_ang": 1.618, "bond_order": 0.74, "charge": -1.02, "hydrogen_bonds_accepted": 0}, {"atoms": "Si2–O1", "group": "OH", "length_ang": 1.609, "bond_order": 0.81, "charge": -0.93, "hydrogen_bonds_accepted": 0, "angle_from_the_leaving_atom": 121}, {"atoms": "Si2–F3", "group": "F", "length_ang": 1.609, "bond_order": 0.62, "charge": -0.58, "hydrogen_bonds_accepted": 0, "angle_from_the_leaving_atom": 115}, {"atoms": "Si2–F4", "group": "F", "length_ang": 1.632, "bond_order": 0.58, "charge": -0.61, "hydrogen_bonds_accepted": 0, "angle_from_the_leaving_atom": 100}, {"atoms": "Si2–F8", "group": "F", "length_ang": 2.324, "bond_order": 0.17, "charge": -0.62, "hydrogen_bonds_accepted": 3, "angle_from_the_leaving_atom": 80}]}, {"point": "intermediate 1", "what": "an adduct", "molecules": "Si₂H₄O₂F₃⁻ + HF + 6 H₂O", "free_energy_at_25_C_kJ_per_mol": {"ωB97M-V": 0.7, "PBE0-D3(BJ)": 3.1, "r²SCAN-D4": -0.1, "LC-ωPBE-D3(BJ)": 2.4, "ωB97M-V in C-PCM": -0.6}, "energy_without_thermal_terms_by_ωB97M-V_kJ_per_mol": -63.5, "centre": "Si2", "centre's_charge": 1.99, "centre's_neighbours": [{"atoms": "Si2–O5", "group": "O(Si), which leaves", "length_ang": 1.675, "bond_order": 0.65, "charge": -1.01, "hydrogen_bonds_accepted": 1}, {"atoms": "Si2–O1", "group": "OH", "length_ang": 1.657, "bond_order": 0.72, "charge": -0.89, "hydrogen_bonds_accepted": 1, "angle_from_the_leaving_atom": 121}, {"atoms": "Si2–F3", "group": "F", "length_ang": 1.69, "bond_order": 0.51, "charge": -0.65, "hydrogen_bonds_accepted": 0, "angle_from_the_leaving_atom": 91}, {"atoms": "Si2–F4", "group": "F", "length_ang": 1.641, "bond_order": 0.6, "charge": -0.6, "hydrogen_bonds_accepted": 0, "angle_from_the_leaving_atom": 118}, {"atoms": "Si2–F7", "group": "F", "length_ang": 1.744, "bond_order": 0.46, "charge": -0.62, "hydrogen_bonds_accepted": 1, "angle_from_the_leaving_atom": 90}]}, {"point": "saddle 2", "what": "Between the two ends of its descents, Si2–F8 forms and H25 moves from F8 to O11.", "unstable_mode_per_cm": "84i", "that_mode_mostly_changes": ["Si2–F8"], "free_energy_at_25_C_kJ_per_mol": {"ωB97M-V": 29.2, "PBE0-D3(BJ)": 37.0, "r²SCAN-D4": 24.4, "LC-ωPBE-D3(BJ)": 33.4, "ωB97M-V in C-PCM": 35.0}, "energy_without_thermal_terms_by_ωB97M-V_kJ_per_mol": -29.8, "centre": "Si2", "centre's_charge": 1.97, "centre's_neighbours": [{"atoms": "Si2–O5", "group": "O(Si), which leaves", "length_ang": 1.673, "bond_order": 0.64, "charge": -1.04, "hydrogen_bonds_accepted": 0}, {"atoms": "Si2–O1", "group": "OH", "length_ang": 1.713, "bond_order": 0.62, "charge": -0.88, "hydrogen_bonds_accepted": 1, "angle_from_the_leaving_atom": 103}, {"atoms": "Si2–F3", "group": "F", "length_ang": 1.687, "bond_order": 0.53, "charge": -0.64, "hydrogen_bonds_accepted": 0, "angle_from_the_leaving_atom": 100}, {"atoms": "Si2–F4", "group": "F", "length_ang": 1.666, "bond_order": 0.56, "charge": -0.62, "hydrogen_bonds_accepted": 0, "angle_from_the_leaving_atom": 99}, {"atoms": "Si2–F7", "group": "F", "length_ang": 1.698, "bond_order": 0.5, "charge": -0.61, "hydrogen_bonds_accepted": 1, "angle_from_the_leaving_atom": 99}, {"atoms": "Si2–F8", "group": "F", "length_ang": 2.544, "bond_order": 0.12, "charge": -0.61, "hydrogen_bonds_accepted": 2, "angle_from_the_leaving_atom": 175}], "other_changing_bonds": [{"atoms": "F8–H25", "length_ang": 1.242, "bond_order": 0.32}, {"atoms": "O11–H25", "length_ang": 1.125, "bond_order": 0.51}]}, {"point": "intermediate 2", "what": "an adduct", "molecules": "Si₂H₄O₂F₄²⁻ + H₃O⁺ + 5 H₂O", "free_energy_at_25_C_kJ_per_mol": {"ωB97M-V": -1.9, "PBE0-D3(BJ)": 6.1, "r²SCAN-D4": -6.6, "LC-ωPBE-D3(BJ)": -0.8, "ωB97M-V in C-PCM": 9.0}, "energy_without_thermal_terms_by_ωB97M-V_kJ_per_mol": -67.9, "centre": "Si2", "centre's_charge": 1.94, "centre's_neighbours": [{"atoms": "Si2–O5", "group": "O(Si), which leaves", "length_ang": 1.799, "bond_order": 0.49, "charge": -0.98, "hydrogen_bonds_accepted": 1}, {"atoms": "Si2–O1", "group": "OH", "length_ang": 1.745, "bond_order": 0.57, "charge": -0.89, "hydrogen_bonds_accepted": 1, "angle_from_the_leaving_atom": 92}, {"atoms": "Si2–F3", "group": "F", "length_ang": 1.741, "bond_order": 0.46, "charge": -0.62, "hydrogen_bonds_accepted": 1, "angle_from_the_leaving_atom": 90}, {"atoms": "Si2–F4", "group": "F", "length_ang": 1.72, "bond_order": 0.49, "charge": -0.64, "hydrogen_bonds_accepted": 0, "angle_from_the_leaving_atom": 88}, {"atoms": "Si2–F7", "group": "F", "length_ang": 1.728, "bond_order": 0.47, "charge": -0.62, "hydrogen_bonds_accepted": 1, "angle_from_the_leaving_atom": 91}, {"atoms": "Si2–F8", "group": "F", "length_ang": 1.706, "bond_order": 0.51, "charge": -0.66, "hydrogen_bonds_accepted": 0, "angle_from_the_leaving_atom": 177}], "imaginary_modes_counted_as_real_per_cm": ["16i"]}, {"point": "saddle 3", "what": "Between the two ends of its descents, H15 moves from O11 to O5.", "unstable_mode_per_cm": "471i", "that_mode_mostly_changes": ["O11–H15", "O5–H15"], "free_energy_at_25_C_kJ_per_mol": {"ωB97M-V": -7.1, "PBE0-D3(BJ)": 1.7, "r²SCAN-D4": -10.3, "LC-ωPBE-D3(BJ)": -5.8, "ωB97M-V in C-PCM": -1.6}, "energy_without_thermal_terms_by_ωB97M-V_kJ_per_mol": -66.9, "note": "By ωB97M-V, with the thermal terms, it lies under a neighbouring minimum, and so is no barrier from that side.", "centre": "Si2", "centre's_charge": 1.96, "centre's_neighbours": [{"atoms": "Si2–O5", "group": "OH(Si), which leaves", "length_ang": 1.859, "bond_order": 0.42, "charge": -0.9, "hydrogen_bonds_accepted": 0}, {"atoms": "Si2–O1", "group": "OH", "length_ang": 1.73, "bond_order": 0.59, "charge": -0.89, "hydrogen_bonds_accepted": 1, "angle_from_the_leaving_atom": 91}, {"atoms": "Si2–F3", "group": "F", "length_ang": 1.728, "bond_order": 0.47, "charge": -0.62, "hydrogen_bonds_accepted": 1, "angle_from_the_leaving_atom": 89}, {"atoms": "Si2–F4", "group": "F", "length_ang": 1.711, "bond_order": 0.49, "charge": -0.63, "hydrogen_bonds_accepted": 0, "angle_from_the_leaving_atom": 85}, {"atoms": "Si2–F7", "group": "F", "length_ang": 1.714, "bond_order": 0.48, "charge": -0.61, "hydrogen_bonds_accepted": 1, "angle_from_the_leaving_atom": 89}, {"atoms": "Si2–F8", "group": "F", "length_ang": 1.694, "bond_order": 0.52, "charge": -0.65, "hydrogen_bonds_accepted": 0, "angle_from_the_leaving_atom": 175}], "other_changing_bonds": [{"atoms": "O5–H15", "length_ang": 1.173, "bond_order": 0.44}, {"atoms": "O11–H15", "length_ang": 1.245, "bond_order": 0.39}]}, {"point": "intermediate 3", "what": "an adduct", "molecules": "Si₂H₅O₂F₄⁻ + 6 H₂O", "free_energy_at_25_C_kJ_per_mol": {"ωB97M-V": -5.0, "PBE0-D3(BJ)": 7.6, "r²SCAN-D4": -3.0, "LC-ωPBE-D3(BJ)": -0.6, "ωB97M-V in C-PCM": -1.2}, "energy_without_thermal_terms_by_ωB97M-V_kJ_per_mol": -71.9, "centre": "Si2", "centre's_charge": 1.96, "centre's_neighbours": [{"atoms": "Si2–O5", "group": "OH(Si), which leaves", "length_ang": 1.916, "bond_order": 0.38, "charge": -0.85, "hydrogen_bonds_accepted": 0}, {"atoms": "Si2–O1", "group": "OH", "length_ang": 1.714, "bond_order": 0.61, "charge": -0.9, "hydrogen_bonds_accepted": 1, "angle_from_the_leaving_atom": 90}, {"atoms": "Si2–F3", "group": "F", "length_ang": 1.721, "bond_order": 0.48, "charge": -0.62, "hydrogen_bonds_accepted": 1, "angle_from_the_leaving_atom": 88}, {"atoms": "Si2–F4", "group": "F", "length_ang": 1.708, "bond_order": 0.5, "charge": -0.63, "hydrogen_bonds_accepted": 0, "angle_from_the_leaving_atom": 83}, {"atoms": "Si2–F7", "group": "F", "length_ang": 1.713, "bond_order": 0.48, "charge": -0.61, "hydrogen_bonds_accepted": 1, "angle_from_the_leaving_atom": 89}, {"atoms": "Si2–F8", "group": "F", "length_ang": 1.683, "bond_order": 0.53, "charge": -0.64, "hydrogen_bonds_accepted": 0, "angle_from_the_leaving_atom": 175}]}, {"point": "saddle 4", "what": "Between the two ends of its descents, Si2–O5 breaks.", "unstable_mode_per_cm": "63i", "that_mode_mostly_changes": ["Si2–O5"], "free_energy_at_25_C_kJ_per_mol": {"ωB97M-V": 4.6, "PBE0-D3(BJ)": 18.2, "r²SCAN-D4": 6.8, "LC-ωPBE-D3(BJ)": 15.3, "ωB97M-V in C-PCM": 5.1}, "energy_without_thermal_terms_by_ωB97M-V_kJ_per_mol": -63.5, "centre": "Si2", "centre's_charge": 2.01, "centre's_neighbours": [{"atoms": "Si2–O5", "group": "OH(Si), which leaves", "length_ang": 2.535, "bond_order": 0.12, "charge": -0.87, "hydrogen_bonds_accepted": 1}, {"atoms": "Si2–O1", "group": "OH", "length_ang": 1.685, "bond_order": 0.66, "charge": -0.89, "hydrogen_bonds_accepted": 1, "angle_from_the_leaving_atom": 82}, {"atoms": "Si2–F3", "group": "F", "length_ang": 1.695, "bond_order": 0.51, "charge": -0.61, "hydrogen_bonds_accepted": 1, "angle_from_the_leaving_atom": 84}, {"atoms": "Si2–F4", "group": "F", "length_ang": 1.645, "bond_order": 0.57, "charge": -0.62, "hydrogen_bonds_accepted": 0, "angle_from_the_leaving_atom": 175}, {"atoms": "Si2–F7", "group": "F", "length_ang": 1.672, "bond_order": 0.55, "charge": -0.61, "hydrogen_bonds_accepted": 0, "angle_from_the_leaving_atom": 76}, {"atoms": "Si2–F8", "group": "F", "length_ang": 1.681, "bond_order": 0.53, "charge": -0.64, "hydrogen_bonds_accepted": 0, "angle_from_the_leaving_atom": 83}]}, {"point": "the products' complex", "molecules": "SiHOF₄⁻ + SiH₄O + 6 H₂O", "free_energy_at_25_C_kJ_per_mol": {"ωB97M-V": -15.5, "PBE0-D3(BJ)": -11.8, "r²SCAN-D4": -15.3, "LC-ωPBE-D3(BJ)": -9.5, "ωB97M-V in C-PCM": -11.9}, "energy_without_thermal_terms_by_ωB97M-V_kJ_per_mol": -78.8, "centre": "Si2", "centre's_charge": 2.04, "centre's_neighbours": [{"atoms": "Si2–O5", "group": "OH(Si), which leaves", "length_ang": 4.487, "bond_order": 0, "charge": -0.92, "hydrogen_bonds_accepted": 1}, {"atoms": "Si2–O1", "group": "OH", "length_ang": 1.647, "bond_order": 0.74, "charge": -0.91, "hydrogen_bonds_accepted": 1}, {"atoms": "Si2–F3", "group": "F", "length_ang": 1.708, "bond_order": 0.5, "charge": -0.62, "hydrogen_bonds_accepted": 1}, {"atoms": "Si2–F4", "group": "F", "length_ang": 1.636, "bond_order": 0.59, "charge": -0.59, "hydrogen_bonds_accepted": 0}, {"atoms": "Si2–F7", "group": "F", "length_ang": 1.713, "bond_order": 0.5, "charge": -0.62, "hydrogen_bonds_accepted": 1}, {"atoms": "Si2–F8", "group": "F", "length_ang": 1.634, "bond_order": 0.6, "charge": -0.6, "hydrogen_bonds_accepted": 0}]}], "barrier": {"at_25_C_kJ_per_mol": {"ωB97M-V": 29.2, "PBE0-D3(BJ)": 37.0, "r²SCAN-D4": 24.5, "LC-ωPBE-D3(BJ)": 33.4, "ωB97M-V in C-PCM": 35.5}, "range_over_the_methods_kJ_per_mol": 12.5, "that_range_as_percent_of_ωB97M-V's_barrier": 43, "by_ωB97M-V_it_runs": "from the separate reactants to saddle 2", "its_parts_by_ωB97M-V_kJ_per_mol": {"energy_in_a_vacuum": -2.1, "the_continuum": -27.8, "zero_point_energy": 4.2, "thermal_enthalpy": -0.4, "minus_T_times_entropy": 55.2}, "the_same_rise_by_the_structures'_B3LYP-D4_kJ_per_mol": 34.3}, "rates": [{"celsius": 25, "barrier_by_ωB97M-V_kJ_per_mol": 29.2, "log10_of_the_rate_per_second_with_1_mol_per_L_of_etchant": {"ωB97M-V": 7.7, "PBE0-D3(BJ)": 6.3, "r²SCAN-D4": 8.5, "LC-ωPBE-D3(BJ)": 6.9, "ωB97M-V in C-PCM": 6.6}, "log10_of_the_dilute_rate_constant_from_the_separate_reactants_by_ωB97M-V_L_per_mol_s": 7.7}, {"celsius": 80, "barrier_by_ωB97M-V_kJ_per_mol": 39.8, "log10_of_the_rate_per_second_with_1_mol_per_L_of_etchant": {"ωB97M-V": 7.0, "PBE0-D3(BJ)": 5.8, "r²SCAN-D4": 7.7, "LC-ωPBE-D3(BJ)": 6.4, "ωB97M-V in C-PCM": 6.1}}], "another_path": {"mechanism": "associative: the centre takes a new group, and the bond breaks afterwards", "points": ["the reactants' complex", "saddle 1", "intermediate 1", {"point": "saddle 5", "what": "Between the two ends of its descents, Si2–F7 forms and H15 moves from O11 to O1.", "unstable_mode_per_cm": "65i", "that_mode_mostly_changes": ["Si2–F7"], "free_energy_at_25_C_kJ_per_mol": {"ωB97M-V": 31.4, "PBE0-D3(BJ)": 36.4, "r²SCAN-D4": 25.3, "LC-ωPBE-D3(BJ)": 31.1, "ωB97M-V in C-PCM": 39.8}, "energy_without_thermal_terms_by_ωB97M-V_kJ_per_mol": -24.6, "centre": "Si2", "centre's_charge": 2.0, "centre's_neighbours": [{"atoms": "Si2–O5", "group": "O(Si), which leaves", "length_ang": 1.647, "bond_order": 0.68, "charge": -1.03, "hydrogen_bonds_accepted": 0}, {"atoms": "Si2–O1", "group": "OH₂", "length_ang": 1.75, "bond_order": 0.54, "charge": -0.73, "hydrogen_bonds_accepted": 0, "angle_from_the_leaving_atom": 107}, {"atoms": "Si2–F3", "group": "F", "length_ang": 1.674, "bond_order": 0.54, "charge": -0.62, "hydrogen_bonds_accepted": 0, "angle_from_the_leaving_atom": 99}, {"atoms": "Si2–F4", "group": "F", "length_ang": 1.646, "bond_order": 0.59, "charge": -0.6, "hydrogen_bonds_accepted": 0, "angle_from_the_leaving_atom": 107}, {"atoms": "Si2–F7", "group": "F", "length_ang": 2.959, "bond_order": 0.06, "charge": -0.66, "hydrogen_bonds_accepted": 3, "angle_from_the_leaving_atom": 179}, {"atoms": "Si2–F8", "group": "F", "length_ang": 1.679, "bond_order": 0.53, "charge": -0.61, "hydrogen_bonds_accepted": 1, "angle_from_the_leaving_atom": 97}], "other_changing_bonds": [{"atoms": "O1–H15", "length_ang": 1.033, "bond_order": 0.62}, {"atoms": "O11–H15", "length_ang": 1.51, "bond_order": 0.2}]}, {"point": "intermediate 4", "what": "an adduct", "molecules": "Si₂H₅O₂F₄⁻ + 6 H₂O", "free_energy_at_25_C_kJ_per_mol": {"ωB97M-V": -24.7, "PBE0-D3(BJ)": -10.3, "r²SCAN-D4": -21.4, "LC-ωPBE-D3(BJ)": -19.3, "ωB97M-V in C-PCM": -17.9}, "energy_without_thermal_terms_by_ωB97M-V_kJ_per_mol": -94.9, "centre": "Si2", "centre's_charge": 1.96, "centre's_neighbours": [{"atoms": "Si2–O5", "group": "O(Si), which leaves", "length_ang": 1.75, "bond_order": 0.55, "charge": -1.02, "hydrogen_bonds_accepted": 1}, {"atoms": "Si2–O1", "group": "OH₂", "length_ang": 1.859, "bond_order": 0.42, "charge": -0.71, "hydrogen_bonds_accepted": 0, "angle_from_the_leaving_atom": 90}, {"atoms": "Si2–F3", "group": "F", "length_ang": 1.715, "bond_order": 0.48, "charge": -0.61, "hydrogen_bonds_accepted": 1, "angle_from_the_leaving_atom": 91}, {"atoms": "Si2–F4", "group": "F", "length_ang": 1.696, "bond_order": 0.51, "charge": -0.63, "hydrogen_bonds_accepted": 0, "angle_from_the_leaving_atom": 91}, {"atoms": "Si2–F7", "group": "F", "length_ang": 1.709, "bond_order": 0.49, "charge": -0.62, "hydrogen_bonds_accepted": 1, "angle_from_the_leaving_atom": 91}, {"atoms": "Si2–F8", "group": "F", "length_ang": 1.696, "bond_order": 0.52, "charge": -0.65, "hydrogen_bonds_accepted": 0, "angle_from_the_leaving_atom": 178}]}, {"point": "saddle 6", "what": "Between the two ends of its descents, H15 moves from O1 to O9 and H21 moves from O9 to O5.", "unstable_mode_per_cm": "432i", "that_mode_mostly_changes": ["O5–H21", "O9–H21"], "free_energy_at_25_C_kJ_per_mol": {"ωB97M-V": 11.6, "PBE0-D3(BJ)": 20.0, "r²SCAN-D4": 5.8, "LC-ωPBE-D3(BJ)": 15.0, "ωB97M-V in C-PCM": 16.0}, "energy_without_thermal_terms_by_ωB97M-V_kJ_per_mol": -54.7, "centre": "Si2", "centre's_charge": 1.95, "centre's_neighbours": [{"atoms": "Si2–O5", "group": "O(Si), which leaves", "length_ang": 1.837, "bond_order": 0.45, "charge": -0.93, "hydrogen_bonds_accepted": 1}, {"atoms": "Si2–O1", "group": "OH", "length_ang": 1.765, "bond_order": 0.55, "charge": -0.87, "hydrogen_bonds_accepted": 2, "angle_from_the_leaving_atom": 90}, {"atoms": "Si2–F3", "group": "F", "length_ang": 1.735, "bond_order": 0.46, "charge": -0.6, "hydrogen_bonds_accepted": 2, "angle_from_the_leaving_atom": 88}, {"atoms": "Si2–F4", "group": "F", "length_ang": 1.709, "bond_order": 0.5, "charge": -0.63, "hydrogen_bonds_accepted": 0, "angle_from_the_leaving_atom": 87}, {"atoms": "Si2–F7", "group": "F", "length_ang": 1.696, "bond_order": 0.52, "charge": -0.65, "hydrogen_bonds_accepted": 0, "angle_from_the_leaving_atom": 177}, {"atoms": "Si2–F8", "group": "F", "length_ang": 1.7, "bond_order": 0.51, "charge": -0.65, "hydrogen_bonds_accepted": 0, "angle_from_the_leaving_atom": 91}], "other_changing_bonds": [{"atoms": "O1–H15", "length_ang": 1.775, "bond_order": 0.1}, {"atoms": "O5–H21", "length_ang": 1.26, "bond_order": 0.36}, {"atoms": "O9–H21", "length_ang": 1.159, "bond_order": 0.47}]}, "intermediate 3", "saddle 4", "the products' complex"], "barrier_at_25_C_kJ_per_mol": {"ωB97M-V": 36.3, "PBE0-D3(BJ)": 36.4, "r²SCAN-D4": 28.2, "LC-ωPBE-D3(BJ)": 34.6, "ωB97M-V in C-PCM": 40.4}}, "other_minima": [{"point": "intermediate 5", "what": "an adduct", "molecules": "Si₂H₇O₃F₃ + F⁻ + 5 H₂O", "free_energy_at_25_C_kJ_per_mol": {"ωB97M-V": 11.4, "PBE0-D3(BJ)": 21.4, "r²SCAN-D4": 10.0, "LC-ωPBE-D3(BJ)": 14.7, "ωB97M-V in C-PCM": 13.0}, "energy_without_thermal_terms_by_ωB97M-V_kJ_per_mol": -60.5, "centre": "Si2", "centre's_charge": 1.94, "centre's_neighbours": [{"atoms": "Si2–O5", "group": "O(Si), which leaves", "length_ang": 1.713, "bond_order": 0.6, "charge": -1.04, "hydrogen_bonds_accepted": 0}, {"atoms": "Si2–O1", "group": "OH₂", "length_ang": 1.848, "bond_order": 0.46, "charge": -0.74, "hydrogen_bonds_accepted": 0, "angle_from_the_leaving_atom": 176}, {"atoms": "Si2–F3", "group": "F", "length_ang": 1.698, "bond_order": 0.49, "charge": -0.62, "hydrogen_bonds_accepted": 1, "angle_from_the_leaving_atom": 91}, {"atoms": "Si2–F4", "group": "F", "length_ang": 1.683, "bond_order": 0.53, "charge": -0.64, "hydrogen_bonds_accepted": 0, "angle_from_the_leaving_atom": 94}, {"atoms": "Si2–F8", "group": "F", "length_ang": 1.686, "bond_order": 0.51, "charge": -0.64, "hydrogen_bonds_accepted": 0, "angle_from_the_leaving_atom": 94}, {"atoms": "Si2–O14", "group": "OH₂", "length_ang": 1.897, "bond_order": 0.4, "charge": -0.71, "hydrogen_bonds_accepted": 0, "angle_from_the_leaving_atom": 89}]}], "net_reaction": {"about": "That bond's reaction with the neutral reagent, between separate molecules in the continuum with no explicit water, each at 1 mol/L but for water, which is pure. Against eight measured equilibria, ωB97M-V's net reactions are 28 kJ/mol (109%) too favourable for the four in which HF replaces a borate's OH, and 6 (47%) off on average for the rest. Against the NBS tables (Wagman et al., J. Phys. Chem. Ref. Data 11, Suppl. 2, 1982), ωB97M-V in SMD hydrates a lone HF 14 kJ/mol (43%) too weakly, and a water 4 kJ/mol (16%) too strongly, which by itself makes the side with HF too high.", "smiles": "F + O[Si](F)(F)O[SiH3] >> O[SiH3] + O[Si](F)(F)F", "free_energy_at_25_C_kJ_per_mol": {"ωB97M-V": -18.7, "PBE0-D3(BJ)": -17.5, "r²SCAN-D4": -22.7, "LC-ωPBE-D3(BJ)": -14.8, "CCSD(T)": -18.5, "ωB97M-V in C-PCM": -15.3}, "energy_without_thermal_terms_by_ωB97M-V_kJ_per_mol": -12.4}, "other_saddles_or_held_points": {"about": "These are the structures' own B3LYP-D4 energies, with no thermal terms, above the reactants' complex. None is on the paths above.", "list": [{"between": ["an adduct", "an adduct"], "is_a_saddle": true, "energy_kJ_per_mol": 9.2, "changing_bonds_ang": ["O–H 1.15", "O–H 1.28"]}, {"between": ["intermediate 5", "intermediate 1"], "is_a_saddle": true, "energy_kJ_per_mol": 11.1, "changing_bonds_ang": ["O–H 1.27", "Si–O 2.67", "F–H 1.09"]}, {"between": ["intermediate 5", "an adduct"], "is_a_saddle": true, "energy_kJ_per_mol": 17.7, "changing_bonds_ang": ["Si–O 3.15"]}, {"between": ["intermediate 4", "an adduct"], "is_a_saddle": true, "energy_kJ_per_mol": 18.0, "changing_bonds_ang": ["Si–F 2.97"]}, {"between": ["intermediate 1", "an adduct"], "is_a_saddle": true, "energy_kJ_per_mol": 18.3, "changing_bonds_ang": ["Si–O 2.65"]}, {"between": ["the products' complex", "an adduct"], "is_a_saddle": true, "energy_kJ_per_mol": 27.2, "changing_bonds_ang": ["O–H 1.10", "Si–O 2.72", "F–H 1.27"]}]}, "starts_in_the_search": 8831, "series": ["Si–OSiH₃, with OH or F on the centre, in which what changes is the number of F groups on the centre", "Si(OH)F₂–OSiH₃ with each etchant"], "structures_ang": {"the separate cluster": ["O -1.799 0.250 1.042", "Si -0.204 0.268 1.256", "F 0.288 1.692 1.790", "F 0.234 -0.749 2.408", "O 0.548 -0.094 -0.092", "Si 0.784 -0.392 -1.704", "H -2.414 0.453 1.764", "H -0.520 -0.711 -2.328", "H 1.712 -1.537 -1.819", "H 1.371 0.819 -2.318"], "the reactants' complex": ["O 0.248 1.649 1.158", "Si -1.333 1.817 1.308", "F -2.037 2.106 -0.100", "F -1.657 3.151 2.143", "O -2.055 0.627 2.086", "Si -2.273 -0.977 2.433", "F -1.194 -0.744 -0.517", "F 0.477 -2.287 -0.275", "O 2.133 -1.335 -2.309", "O 1.884 -0.644 1.458", "O -3.744 -0.851 -1.372", "O 3.496 0.346 -0.507", "O 0.081 0.579 -2.555", "O 1.536 2.252 -0.960", "H 0.759 1.943 0.313", "H -2.782 -1.037 3.823", "H -0.990 -1.703 2.343", "H -3.279 -1.553 1.516", "H -0.356 -1.557 -0.388", "H 2.741 -0.777 -1.777", "H 1.597 -1.798 -1.633", "H 1.420 -1.316 0.916", "H 1.263 0.114 1.477", "H -2.816 -0.843 -1.044", "H -4.267 -1.103 -0.597", "H 4.435 0.412 -0.277", "H 3.036 -0.032 0.288", "H -0.484 0.191 -1.852", "H 0.809 -0.080 -2.638", "H 1.002 1.737 -1.619", "H 2.350 1.709 -0.843"], "saddle 1": ["O 1.238 1.949 -1.664", "Si -0.310 2.213 -1.315", "F -1.376 1.171 -1.921", "F -0.611 3.438 -2.351", "O -0.751 2.903 0.080", "Si -0.616 2.709 1.719", "F -4.158 0.967 0.295", "F -0.063 0.393 0.109", "O 1.782 -0.658 1.587", "O 0.355 -1.737 -1.516", "O -2.229 -2.577 -1.315", "O -2.399 -0.659 0.630", "O 1.909 -3.125 0.369", "O 3.145 0.450 -0.531", "H 1.837 1.323 -1.174", "H -1.563 1.693 2.223", "H -0.966 4.024 2.307", "H 0.772 2.365 2.102", "H 0.230 -0.923 -0.977", "H 1.004 -0.222 1.145", "H 1.796 -0.348 2.504", "H -2.254 -3.485 -0.977", "H 0.929 -2.302 -0.952", "H -2.447 -1.389 -0.038", "H -1.264 -2.371 -1.439", "H -1.513 -0.235 0.465", "H -3.413 0.283 0.421", "H 2.830 -3.279 0.109", "H 1.934 -2.309 0.922", "H 2.811 0.030 0.295", "H 3.363 -0.293 -1.115"], "intermediate 1": ["O -0.574 -0.422 -1.731", "Si -1.649 -1.344 -0.872", "F -0.905 -2.748 -1.447", "F -3.068 -1.839 -1.532", "O -1.329 -1.787 0.711", "Si -2.121 -1.574 2.149", "F -2.501 0.070 -0.309", "F 3.578 0.396 -2.165", "O 2.271 2.447 -0.839", "O 1.457 -1.516 1.065", "O -0.365 2.290 -1.678", "O 1.306 1.283 1.479", "O 1.975 -1.275 -1.607", "O -1.322 2.148 0.958", "H -0.602 0.569 -1.674", "H -1.878 -0.223 2.705", "H -3.577 -1.785 1.972", "H -1.581 -2.585 3.087", "H 1.869 -2.126 1.695", "H 2.798 1.776 -1.318", "H 2.015 2.012 0.011", "H 0.516 -1.787 1.001", "H 0.360 1.524 1.370", "H 1.050 -0.947 -1.778", "H -0.775 2.501 -0.815", "H -1.876 2.626 1.593", "H 1.345 0.307 1.385", "H 2.872 -0.343 -1.919", "H 1.973 -1.433 -0.631", "H -1.867 1.402 0.630", "H 0.602 2.380 -1.495"], "saddle 2": ["O 1.946 -0.180 1.358", "Si 1.786 0.902 0.039", "F 3.119 0.183 -0.704", "F 1.310 1.455 -1.459", "O 2.504 2.300 0.614", "Si 3.214 2.712 2.030", "F 0.200 1.185 0.577", "F 0.634 -1.116 -0.995", "O -0.074 -1.221 2.729", "O -3.222 -0.865 -0.167", "O -0.975 -2.086 0.443", "O -0.856 -0.340 -3.013", "O -1.991 1.340 -1.095", "O -3.103 -2.006 -2.784", "H 2.723 -0.751 1.294", "H 2.259 2.633 3.165", "H 3.693 4.111 1.907", "H 4.377 1.837 2.334", "H -3.875 -0.701 0.530", "H 0.277 -1.906 3.317", "H 0.723 -0.808 2.290", "H -1.863 -1.645 0.262", "H -0.198 -0.624 -2.324", "H -0.698 -1.818 1.380", "H -0.214 -1.626 -0.245", "H -3.330 -1.721 -1.877", "H -0.339 -0.061 -3.782", "H -1.214 1.382 -0.500", "H -1.640 0.882 -1.892", "H -2.870 0.026 -0.446", "H -2.304 -1.474 -2.986"], "intermediate 2": ["O 1.144 0.295 1.051", "Si 1.210 -1.350 0.474", "F 0.441 -1.931 1.923", "F 1.267 -2.967 -0.109", "O -0.399 -1.197 -0.314", "Si -1.255 -2.411 -1.024", "F 1.991 -0.811 -0.971", "F 2.740 -1.589 1.190", "O 2.021 2.550 -0.010", "O -1.737 -0.777 2.990", "O -1.537 1.044 -0.469", "O -1.887 1.730 1.994", "O 0.053 2.443 -1.877", "O 0.832 0.165 -3.189", "H -1.041 0.127 -0.393", "H -1.547 -3.530 -0.095", "H -0.604 -2.949 -2.244", "H -2.554 -1.813 -1.436", "H -0.940 -1.222 2.620", "H 1.748 1.670 0.386", "H 2.915 2.411 -0.356", "H -1.645 -0.848 3.952", "H -1.174 2.271 2.367", "H 0.366 0.495 1.588", "H -1.647 1.394 0.483", "H 1.250 -0.246 -2.397", "H -1.813 0.843 2.441", "H 0.817 2.580 -1.257", "H 0.355 1.708 -2.467", "H 1.546 0.240 -3.840", "H -0.918 1.674 -1.012"], "saddle 3": ["O 1.062 0.256 1.039", "Si 1.148 -1.383 0.491", "F 0.257 -1.939 1.863", "F 1.134 -2.976 -0.134", "O -0.458 -1.184 -0.424", "Si -1.229 -2.399 -1.273", "F 1.987 -0.847 -0.905", "F 2.612 -1.706 1.280", "O 1.822 2.601 0.054", "O -1.624 -0.615 3.280", "O -1.612 0.939 -0.460", "O -1.767 1.818 2.058", "O -0.012 2.411 -1.978", "O 0.915 0.111 -3.199", "H -0.991 -0.139 -0.412", "H -1.606 -3.527 -0.394", "H -0.425 -2.876 -2.418", "H -2.467 -1.769 -1.795", "H -0.943 -1.134 2.798", "H 1.593 1.701 0.423", "H 2.753 2.543 -0.205", "H -1.323 -0.600 4.201", "H -0.979 2.330 2.295", "H 0.553 0.379 1.850", "H -1.651 1.322 0.463", "H 1.316 -0.285 -2.394", "H -1.687 0.970 2.566", "H 0.699 2.573 -1.310", "H 0.334 1.659 -2.515", "H 1.649 0.204 -3.825", "H -1.057 1.562 -1.020"], "intermediate 3": ["O 1.279 0.466 0.994", "Si 1.355 -1.185 0.540", "F 0.577 -1.686 1.992", "F 1.257 -2.797 -0.015", "O -0.381 -1.051 -0.258", "Si -1.238 -2.332 -0.936", "F 2.036 -0.741 -0.968", "F 2.880 -1.458 1.198", "O 2.100 2.665 -0.243", "O -1.878 -1.089 2.932", "O -1.582 1.153 -0.282", "O -1.025 1.448 2.386", "O -0.012 2.527 -2.003", "O 0.897 0.201 -3.244", "H -0.857 -0.113 -0.264", "H -0.550 -2.853 -2.135", "H -2.535 -1.737 -1.335", "H -1.470 -3.396 0.060", "H -2.565 -1.368 2.309", "H 1.850 1.808 0.208", "H 2.953 2.491 -0.667", "H -1.035 -1.414 2.546", "H -1.187 2.115 3.070", "H 0.571 0.731 1.609", "H -1.443 1.478 0.637", "H 0.221 -0.416 -3.562", "H -1.447 0.611 2.702", "H 0.774 2.673 -1.421", "H 0.246 1.742 -2.540", "H 1.260 -0.212 -2.430", "H -1.048 1.743 -0.880"], "saddle 4": ["O -1.451 -0.152 0.174", "Si -1.157 -1.747 0.633", "F -0.952 -2.139 -1.003", "F -2.664 -2.393 0.765", "O 1.249 -0.962 0.485", "Si 2.434 -2.130 0.403", "F -0.264 -3.115 0.991", "F -0.998 -1.294 2.244", "O -0.277 2.962 -0.736", "O -0.882 2.026 1.824", "O -2.086 1.220 -2.014", "O -0.204 -0.512 -3.126", "O 1.463 0.874 -1.370", "O 1.358 0.757 2.685", "H -1.363 0.527 0.875", "H 2.527 -2.785 1.725", "H 3.727 -1.467 0.092", "H 2.157 -3.129 -0.655", "H -1.409 2.414 2.539", "H -0.499 2.747 0.197", "H 0.908 1.654 -1.125", "H -0.064 1.660 2.247", "H -0.931 0.133 -2.988", "H -1.955 0.648 -1.207", "H -3.043 1.292 -2.142", "H 1.334 0.105 1.947", "H -0.396 -1.192 -2.449", "H 0.953 0.428 -2.088", "H 1.306 -0.230 -0.213", "H -0.995 2.534 -1.250", "H 2.172 1.264 2.541"], "the products' complex": ["O 1.455 0.790 1.549", "Si 2.059 -0.669 1.084", "F 1.468 -1.386 2.516", "F 1.173 -1.741 0.221", "O -1.410 -1.082 -1.731", "Si -1.722 -2.626 -1.241", "F 2.678 -0.051 -0.388", "F 3.570 -1.128 1.502", "O 1.730 3.061 0.133", "O -1.207 -1.792 3.016", "O -2.159 1.082 -0.447", "O -1.262 0.882 2.133", "O -0.145 2.513 -1.769", "O 0.915 0.151 -2.547", "H -1.754 -0.294 -1.204", "H -3.012 -3.106 -1.804", "H -1.805 -2.722 0.238", "H -0.632 -3.490 -1.748", "H -1.555 -2.358 2.309", "H 2.587 3.159 -0.308", "H 1.075 2.957 -0.602", "H -0.242 -1.758 2.850", "H -0.290 0.915 1.980", "H 1.624 1.578 0.966", "H -1.858 1.015 0.496", "H 0.141 -0.398 -2.281", "H -1.403 -0.033 2.462", "H 0.257 1.693 -2.166", "H -0.320 3.115 -2.509", "H 1.571 0.022 -1.834", "H -1.524 1.700 -0.876"], "saddle 5": ["O 0.893 1.048 -0.147", "Si -0.215 0.749 1.174", "F 1.025 -0.131 1.875", "F -1.301 -0.293 1.840", "O -0.161 2.079 2.143", "Si 0.760 2.620 3.393", "F -0.335 -1.630 -0.581", "F -1.419 1.290 0.136", "O 2.046 -2.547 -0.404", "O -3.778 -0.142 -0.540", "O 0.228 1.656 -2.520", "O -0.905 -0.721 -2.916", "O -2.652 -2.677 -0.149", "O 3.135 -0.110 -0.432", "H 0.581 1.347 -1.085", "H 0.263 3.966 3.764", "H 2.186 2.717 2.993", "H 0.647 1.716 4.564", "H 1.821 0.598 -0.204", "H 2.212 -3.089 -1.189", "H 1.096 -2.233 -0.488", "H -3.002 0.401 -0.312", "H -3.461 -1.063 -0.396", "H -0.446 2.351 -2.581", "H -0.233 0.808 -2.781", "H -0.671 -1.107 -2.020", "H -0.444 -1.274 -3.564", "H -2.717 -2.936 0.781", "H -1.726 -2.314 -0.257", "H 3.726 -0.011 0.331", "H 2.846 -1.067 -0.427"], "intermediate 4": ["O 1.247 0.383 1.079", "Si 1.332 -1.371 0.472", "F 0.634 -1.836 1.968", "F 1.448 -2.981 -0.051", "O -0.256 -1.208 -0.246", "Si -1.153 -2.359 -0.991", "F 2.070 -0.773 -0.949", "F 2.867 -1.476 1.185", "O 1.971 2.400 -0.426", "O -1.827 -1.254 2.903", "O -1.670 1.134 -0.275", "O -0.886 1.246 2.422", "O -0.202 2.487 -2.050", "O 0.877 0.170 -3.251", "H -1.140 0.297 -0.278", "H -1.477 -3.498 -0.093", "H -0.508 -2.894 -2.217", "H -2.432 -1.718 -1.393", "H -2.528 -1.486 2.275", "H 1.532 1.127 0.459", "H 2.748 2.177 -0.962", "H -0.998 -1.593 2.499", "H -0.727 1.772 3.220", "H 0.454 0.696 1.603", "H -1.545 1.463 0.636", "H 0.471 1.009 -2.949", "H -1.330 0.410 2.716", "H 1.235 2.529 -1.077", "H -0.635 3.283 -2.391", "H 1.264 -0.207 -2.436", "H -0.835 2.071 -1.400"], "saddle 6": ["O 0.189 -1.266 1.739", "Si 0.840 0.347 2.043", "F 1.324 0.452 0.380", "F 1.395 1.948 2.267", "O -0.769 1.083 1.547", "Si -1.143 2.699 1.490", "F 2.368 -0.264 2.453", "F 0.334 0.286 3.665", "O -2.263 -0.718 0.999", "O -0.226 1.066 -1.824", "O 2.464 -1.357 -1.378", "O 0.173 -2.691 -0.610", "O -1.935 -0.974 -1.580", "O 1.623 0.008 -3.598", "H -1.534 -1.319 1.314", "H -0.293 3.436 0.528", "H -1.063 3.333 2.826", "H -2.550 2.758 1.020", "H 0.269 0.924 -0.991", "H -2.258 -0.824 -0.007", "H -1.645 0.236 1.225", "H 0.410 0.788 -2.525", "H -0.570 -2.259 -1.076", "H 0.326 -1.850 2.497", "H 2.302 -0.657 -0.716", "H 2.326 0.610 -3.888", "H 0.217 -2.207 0.253", "H -2.666 -0.943 -2.215", "H -1.355 -0.181 -1.765", "H 2.018 -0.511 -2.851", "H 1.691 -1.954 -1.224"], "intermediate 5": ["O 1.514 -1.196 -0.054", "Si 1.575 0.609 0.338", "F 0.785 0.220 1.790", "F 3.095 0.377 1.022", "O 1.521 2.279 0.713", "Si 1.862 3.626 -0.133", "F 1.637 -2.037 -2.333", "F 2.215 0.847 -1.203", "O -0.489 -0.706 -2.660", "O -2.448 -1.825 -1.031", "O -1.326 -1.023 2.909", "O -2.431 0.320 0.806", "O -0.519 -2.696 0.780", "O -0.130 0.756 -0.482", "H 1.624 -1.526 -1.047", "H 3.298 3.710 -0.516", "H 1.052 3.742 -1.376", "H 1.551 4.800 0.726", "H -3.001 1.080 0.997", "H -0.268 0.249 -1.337", "H 0.358 -1.257 -2.652", "H -0.537 -0.266 -3.521", "H -2.225 -0.102 1.674", "H -0.489 -0.534 2.774", "H -1.484 -1.044 3.864", "H -1.840 -1.469 -1.716", "H -2.629 -1.052 -0.456", "H -1.220 -2.481 0.117", "H -0.854 -2.306 1.614", "H -0.952 0.631 0.070", "H 0.752 -1.726 0.327"]}, "run_times": ["search by a learned potential (OrbMol-v2) plus a model of solvation (31 atoms): 1,148 s on 32 vCPUs (AMD EPYC).", "convergence of saddles, with the descents to their ends, by B3LYP-D4 in C-PCM water, in PySCF, 13 runs (31 atoms): 410 to 4,227 s each on 16 vCPUs (AMD EPYC, Intel Xeon).", "relaxation of the lowest candidates by B3LYP-D4 in C-PCM water, in PySCF, 9 runs (31 atoms): 42 to 609 s each on 16 vCPUs (AMD EPYC, Intel Xeon).", "vibrations by B3LYP-D4 in C-PCM water, in PySCF, 13 runs (31 atoms): 684 to 1,047 s each on 32 vCPUs (AMD EPYC, Intel Xeon).", "def2-TZVPD single points in PySCF, in four functionals in SMD water, and in ωB97M-V also in C-PCM and a vacuum, 19 runs (31 atoms): 627 to 1,087 s each on 8 vCPUs (AMD EPYC, Intel Xeon).", "search by a learned potential (OrbMol-v2) plus a model of solvation, 4 runs (2 to 10 atoms): 11 to 237 s each on 4 vCPUs (AMD EPYC, Intel Xeon).", "relaxation of the lowest candidates by B3LYP-D4 in C-PCM water, in PySCF, 5 runs (2 to 21 atoms): 12 to 294 s each on 4 vCPUs (AMD EPYC).", "vibrations by B3LYP-D4 in C-PCM water, in PySCF, 4 runs (2 to 10 atoms): 7 to 150 s each on 4 vCPUs (AMD EPYC, Intel Xeon).", "search by a learned potential (OrbMol-v2) plus a model of solvation (21 atoms): 1,103 s on 16 vCPUs (AMD EPYC).", "vibrations by B3LYP-D4 in C-PCM water, in PySCF (21 atoms): 340 s on 16 vCPUs (AMD EPYC).", "def2-TZVPD single points in PySCF, in four functionals in SMD water, and in ωB97M-V also in C-PCM and a vacuum, 5 runs (2 to 21 atoms): 11 to 374 s each on 4 vCPUs (AMD EPYC, Intel Xeon)."]}